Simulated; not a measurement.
{"formula": "BaHo2CuO5", "space_group": "Pnma", "property": "the electronic and static permittivities, Born charges and optical vibrations at Γ", "method": {"name": "the dielectric response, starting from the crystal as relaxed in HSEsol", "program": "Our DFT code and perhaps", "run_in": "HSEsol", "as_run": ["Our DFT code calculated the response to a field by perturbation theory in HSEsol, for the relaxed crystal, in its magnetic order and averaged over that order's domains."], "by_quantity": ["birefringence: HSEsol, of the electrons alone, at long wavelengths; in size", "refractive index: HSEsol, of the electrons alone, at long wavelengths"], "in_general": "Perturbation theory gives the electronic permittivity and, except in most magnets, the Born charges. Where it can't take the ground state's functional, another stands in. Harmonic vibrations give the ions' part. Against measurements, r²SCAN's electronic permittivity was typically 5% off (HSE06's 2%), at worst 31% high or 66% low, and the top frequency 3%. Across 120 crystals, r²SCAN's static permittivity was typically 4% off below 20, and 21% above. Our DFT code gives the electrons' response and force constants. A repeat uses VASP. Our own scripts take slopes where runs give only forces or Berry phases, impose symmetry and sum rules, find the modes, and apply Gonze and Lee's formulas.", "caveats": ["Our PAW files hold the 4f electrons of Ho in the core, as those of a trivalent ion, so its 4f moments and levels are left out unless a method treats that shell by name."]}, "structure": {"cell": {"a": 11.98, "b": 5.575, "c": 7.033}, "sites": [["Ba", "4c", 0.0955, 0.25, 0.0694], ["Ho", "4c", 0.2116, 0.25, 0.6162], ["Ho", "4c", 0.4259, 0.25, 0.8971], ["Cu", "4c", 0.3399, 0.25, 0.2864], ["O", "4c", 0.3996, 0.25, 0.5815], ["O", "8d", 0.0675, 0.5067, 0.6646], ["O", "8d", 0.2275, 0.0041, 0.3564]], "relaxed_in": "HSEsol", "starting_structure": "a measured one from the Crystallography Open Database"}, "values": {"electronic_permittivity": 4.27, "static_permittivity": null, "refractive_index": 2.067, "birefringence": 0.059, "lowest_optical_vibration_at_Γ_in_cm⁻¹": null, "highest_vibration_at_Γ_without_the_longitudinal_shift_in_cm⁻¹": null, "highest_vibration_at_Γ_with_the_longitudinal_shift_in_cm⁻¹": null}, "notes_on_the_results": {"notes": ["Our DFT code calculated the response to a field by perturbation theory in HSEsol, for the relaxed crystal, in its magnetic order and averaged over that order's domains.", "Electronic permittivity ε∞, with the ions held: 4.37 along a, 4.32 along b and 4.13 along c, with a mean of 4.27. Well below the gap and above the vibrations, the mean gives a refractive index of 2.067, and the birefringence is 0.059.", "Born charges in e, as means over directions, with their range over an element's sites: Ba +2.79, Ho +3.68 to +3.96, Cu +1.73, O −2.60 to −2.37.", "The run for the vibrations at Γ was stopped at our time limit, so neither they nor the static permittivity are given."]}, "run_times": {"this_calculation": ["Our DFT code, HSEsol DFPT Γ-point phonons with their ground state, unfinished (72 atoms, 4 k-points, spin-polarised): 15 h on 32 vCPUs (AMD EPYC).", "Our DFT code, HSEsol single point (72 atoms, 6 k-points, spin-polarised): 4.3 h on 16 vCPUs (Intel Xeon).", "Our DFT code, HSEsol DFPT permittivity and Born charges with their ground state (72 atoms, 6 k-points, spin-polarised): 6.8 h on 32 vCPUs (AMD EPYC).", "Together these used 766 vCPU-hours."]}}